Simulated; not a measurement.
{"formula": "Ba(O2)5", "space_group": "P4/mmm", "property": "a calculation that gave no result", "of": {"calculation": "the spins' linear response", "settings": {"transition": "Néel", "functional": "r2SCAN"}}, "method": {"name": "the spins' linear response, for the crystal as relaxed in r²SCAN+rVV10", "program": "dft"}, "notes": ["The remaining notes are on the crystal's structure and ground state.", "A real form can lie above another if it is made at high pressure or temperature. DFT can also misrank two forms, as r²SCAN puts rutile above anatase, and hcp Co above bcc.", "Where the moments lie on non-metals, the gap in r²SCAN+rVV10 can be far narrower than a hybrid functional's.", "r²SCAN+rVV10 can choose the wrong magnetic order, or give one to a crystal that really has none."], "caution": "The crystal's structure or ground state is in some doubt; see the notes after the results.", "structure": {"cell": {"a": 6.147, "c": 5.133}, "sites": [["Ba", "1a", 0, 0, 0], ["O", "2h", 0.5, 0.5, 0.1176], ["O", "8s", 0.3989, 0, 0.2035]], "relaxed_in": "r²SCAN+rVV10", "starting_structure": "a calculated one from the Alexandria database"}, "ground_state": {"method": "r²SCAN+rVV10", "program": "dft", "energy_above_hull_meV_per_atom": 189, "magnetic_order": "antiferromagnetic", "kind_of_order_is_decided_in_this_method": false}, "notes_on_the_results": {"notes": ["The calculation in r²SCAN gave no ordering temperature. The response couldn't be completed, as happens where a moment dies on the finer mesh or the state is unstable, so there are no values.", "The remaining notes are on the crystal's structure and ground state.", "Another structure of this formula, one from the Materials Project in space group P4/mcc, lies 22 meV per atom below the crystal.", "The magnetic order is undecided, since the lowest states are too close to rank with confidence."]}, "run_times": {"this_calculation": ["r²SCAN single point (22 atoms, 36 k-points, spin-polarised, light settings): 12 s on 4 vCPUs (AMD EPYC).", "r²SCAN single point with exchange couplings, stopped by an error (22 atoms, 64 k-points, spin-polarised): 1.9 min on 16 vCPUs (AMD EPYC).", "Together these used 32 vCPU-minutes."]}}